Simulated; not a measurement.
{"material": "amorphous SiO₂/largely crystalline HfO₂ with an oxide layer of 75% Ba and 25% Rb", "family": "dipole layers between amorphous silica and largely crystalline hafnia", "design": {"dopant": "Ba", "codopant": "Rb", "share": 25}, "added_cations_1e14_per_cm2": {"Ba": 5.44, "Rb": 1.81}, "method": "Learned potentials made this structure. NEP89 quenched the two films, and PET-MAD relaxed them, and then, with every mass set to 25 u, melted the middle of the stack at 5000 K, held it at 3200 K for 4.5 ps, cooled it to 1400 K in 9 ps and then to 100 K, and relaxed it. r²SCAN at 500 eV (PAW, Γ point, dipole correction) then relaxed it for up to 12 steps, towards 0.12 eV/Å. Atoms tagged 0 stayed where the potentials put them, and those tagged 2 moved as one body. The undoped stacks' and crystalline oxides' values were calculated beforehand in the DFT code, with the same PAW files. A threshold shift is the vacuum step of a blank, which is the same stack with a layer of HfO₂, less this stack's.", "check_against_measurements": "This method missed its check: for six elements, differences between mean shifts were 0.32 V off, where 0.25 was allowed and predicting no change gives 0.44. That supports a large change's direction, and not its size. The other quantities are unchecked. No measured shift was compared for Ba. No measured shift was compared for Rb.", "limits": "There is no silicon channel, gate metal or fixed charge, and the layer was put at the interface by hand. The potentials have no explicit long-range electrostatics. PET-MAD's energies favour large dipoles more than r²SCAN's do, so it probably exaggerates differences between layers. The slab's free faces can set its gap. The melt's height is fixed by an assumed volume for each oxide, which the added thickness mostly repeats.", "note": "This is one small glass. Its step scatters from glass to glass by 0.6 to 1.2 V, depending on the layer, so only the mean of many is a prediction. A state's shares are as the DFT code divides it among the atoms, and another division would give other shares.", "zero_of_the_shifts": "The blank only adds HfO₂ to HfO₂, which should shift nothing, yet its vacuum step lies 0.26 ± 0.05 V from that of the stack with no layer, for an unknown cause. So the zero of these shifts is unsure by about that much, and those from the blank were mostly more negative than the measured ones.", "threshold_shift_of_all_cells_V": {"mean": -1.419, "standard_error": 0.091, "cells": 123, "mean_from_the_stack_with_no_layer": -1.155}, "r2SCAN": {"vacuum_step_hafnia_less_silica_eV": -1.156, "slab_gap_eV": 3.548, "highest_filled_state_shares": {"Si": 0.05, "O": 0.94, "Hf": 0.0, "Ba": 0.01, "Rb": 0.0}, "lowest_empty_state_shares": {"Si": 0.0, "O": 0.39, "Hf": 0.61, "Ba": 0.0, "Rb": 0.0}, "threshold_shift_V": -0.627, "largest_force_left_eV_per_angstrom": 0.092, "dopants": {"Ba": {"effective_coordination_number": 5.72, "oxygen_bond_angstrom": 2.715, "share_of_its_oxygens_on_Si": 0.62, "share_of_its_oxygens_on_Hf": 0.52}, "Rb": {"effective_coordination_number": 4.7, "oxygen_bond_angstrom": 2.932, "share_of_its_oxygens_on_Si": 0.89, "share_of_its_oxygens_on_Hf": 0.33}}, "Si_O_Si_bridges": 42, "oxygens_on_one_Si": 12, "O_O_bonds": 0}, "structure_from_the_learned_potentials": {"cell_angstrom": [10.5, 10.5, 30.0], "elements": "Si Si Si O O Si O Si O O O O O Si O Si O Si O O O Si O O Si O O O O O Si Si Si O Si Si O Si O O O O Si O Si O O O O O Si Si O O O Si Si O O O Si O O Si O O O O O O O O O O Hf O Hf Hf Hf O O Hf O O O O O O Hf Hf O Hf Hf O O Hf Hf O O Hf Hf Hf O O O Hf O Hf O Hf Hf O O O O O Hf O O Hf O O O O O O O O O O Hf O O O O O Hf O O Hf O O O Hf O Ba O O Ba Rb O O O O Ba Ba Ba Ba Rb", "tags": "011111111000010101011101111100100011001111100111110000000001000010010111211122221121122112212122121221212111221211121122111121211211222121222221111111111111111", "positions_angstrom": [[6.223, 4.49, 6.726], [6.375, 4.319, 9.809], [8.541, 2.427, 10.76], [3.204, 0.8, 12.763], [7.468, 9.512, 13.357], [1.13, 5.703, 10.958], [0.799, 7.302, 10.874], [8.31, 10.092, 14.668], [8.218, 8.963, 15.778], [4.187, 0.811, 6.075], [7.568, 8.087, 6.177], [6.368, 3.982, 8.254], [7.666, 4.291, 5.978], [3.775, 10.279, 11.73], [9.73, 7.758, 7.658], [2.316, 10.418, 16.084], [4.166, 2.169, 8.269], [4.628, 4.856, 14.326], [9.373, 4.705, 7.912], [8.748, 1.931, 12.228], [1.891, 9.708, 14.624], [0.548, 9.333, 13.668], [4.89, 8.663, 6.53], [1.214, 4.482, 17.204], [6.684, 9.32, 11.995], [7.158, 5.728, 10.014], [7.155, 7.965, 11.252], [7.015, 0.011, 10.96], [3.679, 10.112, 8.369], [10.27, 10.38, 7.386], [7.504, 0.172, 9.414], [9.988, 9.17, 8.4], [6.169, 7.696, 6.986], [6.127, 0.39, 8.551], [6.417, 7.162, 10.052], [4.28, 5.655, 11.291], [9.416, 6.224, 5.629], [9.2, 7.764, 6.123], [9.754, 3.356, 10.266], [2.733, 5.646, 11.139], [2.888, 9.168, 10.922], [9.882, 10.396, 14.181], [1.319, 8.809, 10.691], [8.571, 9.499, 9.077], [10.389, 3.931, 8.925], [4.896, 6.964, 10.553], [8.395, 1.496, 9.426], [7.103, 3.24, 10.757], [0.419, 4.931, 12.114], [3.601, 9.653, 16.786], [9.216, 4.729, 6.282], [3.746, 9.859, 6.749], [6.428, 7.874, 8.609], [5.076, 3.48, 6.12], [2.205, 9.547, 6.208], [0.645, 10.102, 6.052], [0.906, 2.618, 6.383], [0.977, 9.071, 9.02], [0.717, 1.18, 5.581], [4.903, 4.378, 10.478], [3.995, 2.358, 6.649], [5.842, 6.102, 6.688], [2.51, 2.918, 6.257], [4.596, 0.791, 9.032], [4.439, 0.832, 10.604], [0.59, 2.769, 8.003], [10.373, 3.712, 5.706], [0.664, 9.64, 11.999], [10.183, 8.895, 5.357], [5.1, 9.456, 12.316], [4.071, 3.298, 14.308], [4.727, 5.568, 12.834], [9.669, 4.6, 22.82], [9.837, 1.044, 18.739], [4.214, 4.647, 19.147], [0.989, 10.059, 17.009], [0.92, 0.465, 23.113], [6.169, 8.373, 24.21], [2.665, 3.127, 24.213], [6.169, 9.847, 22.821], [4.726, 3.017, 20.226], [8.105, 4.658, 19.085], [6.168, 1.875, 22.628], [2.421, 8.815, 19.28], [4.396, 0.594, 21.022], [4.417, 1.83, 24.586], [0.919, 1.835, 24.586], [5.836, 0.614, 18.738], [6.164, 1.573, 20.471], [9.668, 3.129, 24.213], [2.67, 9.85, 22.827], [9.469, 7.291, 20.538], [6.166, 3.126, 24.212], [9.996, 3.739, 19.807], [0.919, 7.083, 24.586], [9.672, 8.378, 24.215], [2.888, 1.955, 20.524], [2.669, 1.877, 22.627], [4.506, 8.462, 20.621], [4.418, 0.463, 23.112], [4.416, 5.712, 23.106], [4.322, 9.678, 18.818], [6.172, 7.124, 22.624], [4.36, 5.915, 20.948], [7.914, 1.83, 24.584], [9.468, 1.921, 20.468], [0.97, 3.491, 14.74], [0.927, 4.976, 19.076], [7.92, 7.08, 24.579], [0.918, 5.716, 23.11], [6.1, 7.208, 20.286], [0.915, 4.277, 24.639], [7.606, 2.933, 20.022], [0.934, 6.27, 20.887], [2.783, 0.847, 18.911], [4.417, 4.271, 24.634], [0.986, 10.278, 19.006], [7.932, 5.836, 20.968], [9.675, 1.879, 22.629], [2.669, 8.376, 24.213], [6.144, 5.474, 18.993], [2.745, 6.127, 18.863], [6.126, 4.788, 14.863], [7.941, 0.628, 21.0], [7.917, 4.273, 24.635], [4.016, 3.777, 17.423], [9.671, 9.85, 22.826], [7.744, 8.293, 20.338], [2.315, 3.752, 19.894], [6.168, 4.597, 22.82], [2.818, 7.301, 20.532], [3.43, 5.542, 15.218], [4.42, 7.078, 24.579], [2.667, 7.127, 22.626], [9.679, 7.129, 22.627], [0.934, 0.977, 20.882], [7.917, 5.712, 23.108], [8.179, 3.846, 17.349], [2.665, 4.599, 22.824], [7.918, 0.462, 23.113], [4.421, 9.52, 24.637], [7.917, 9.522, 24.638], [0.921, 9.525, 24.643], [2.572, 3.563, 15.828], [0.934, 5.032, 9.465], [1.005, 2.438, 12.518], [9.622, 6.143, 18.835], [10.282, 8.864, 19.679], [5.978, 2.005, 12.925], [8.748, 6.03, 13.268], [2.461, 1.525, 16.018], [0.24, 7.816, 13.977], [5.697, 8.245, 18.458], [7.652, 1.016, 15.11], [9.919, 2.256, 16.264], [1.455, 7.068, 15.991], [8.011, 9.615, 18.169], [6.119, 2.686, 16.533], [5.662, 7.701, 15.658]]}, "structure_after_r2SCAN": {"cell_angstrom": [10.5, 10.5, 30.0], "elements": "Si Si Si O O Si O Si O O O O O Si O Si O Si O O O Si O O Si O O O O O Si Si Si O Si Si O Si O O O O Si O Si O O O O O Si Si O O O Si Si O O O Si O O Si O O O O O O O O O O Hf O Hf Hf Hf O O Hf O O O O O O Hf Hf O Hf Hf O O Hf Hf O O Hf Hf Hf O O O Hf O Hf O Hf Hf O O O O O Hf O O Hf O O O O O O O O O O Hf O O O O O Hf O O Hf O O O Hf O Ba O O Ba Rb O O O O Ba Ba Ba Ba Rb", "tags": "011111111000010101011101111100100011001111100111110000000001000010010111211122221121122112212122121221212111221211121122111121211211222121222221111111111111111", "positions_angstrom": [[6.223, 4.49, 6.726], [6.298, 4.278, 9.813], [8.514, 2.422, 10.739], [3.08, 0.959, 12.705], [7.456, 9.384, 13.306], [1.08, 5.659, 11.004], [1.12, 7.265, 10.838], [8.248, 10.06, 14.602], [8.172, 8.958, 15.739], [4.187, 0.811, 6.075], [7.568, 8.087, 6.177], [6.368, 3.982, 8.254], [7.666, 4.291, 5.978], [3.718, 10.419, 11.742], [9.73, 7.758, 7.658], [2.213, 10.447, 15.986], [4.166, 2.169, 8.269], [4.619, 4.904, 14.304], [9.373, 4.705, 7.912], [8.726, 1.93, 12.206], [1.825, 9.732, 14.521], [0.473, 9.333, 13.598], [4.89, 8.663, 6.53], [1.084, 4.463, 17.067], [6.564, 9.329, 12.002], [6.983, 5.723, 10.048], [6.797, 7.925, 11.266], [6.992, -0.027, 10.954], [3.679, 10.112, 8.369], [10.27, 10.38, 7.386], [7.492, 0.154, 9.417], [9.988, 9.17, 8.4], [6.169, 7.696, 6.986], [6.127, 0.39, 8.551], [6.171, 7.116, 10.02], [4.162, 5.487, 11.283], [9.416, 6.224, 5.629], [9.2, 7.764, 6.123], [9.734, 3.33, 10.236], [2.612, 5.229, 11.419], [2.906, 9.291, 10.906], [9.803, 10.394, 14.098], [1.372, 8.823, 10.663], [8.571, 9.499, 9.077], [10.389, 3.931, 8.925], [4.617, 6.799, 10.397], [8.372, 1.482, 9.419], [7.078, 3.224, 10.735], [0.089, 5.068, 12.049], [3.457, 9.646, 16.71], [9.216, 4.729, 6.282], [3.746, 9.859, 6.749], [6.428, 7.874, 8.609], [5.076, 3.48, 6.12], [2.205, 9.547, 6.208], [0.645, 10.102, 6.052], [0.906, 2.618, 6.383], [0.977, 9.071, 9.02], [0.717, 1.18, 5.581], [4.814, 4.234, 10.455], [3.995, 2.358, 6.649], [5.842, 6.102, 6.688], [2.51, 2.918, 6.257], [4.596, 0.791, 9.032], [4.457, 0.894, 10.602], [0.59, 2.769, 8.003], [10.373, 3.712, 5.706], [0.61, 9.602, 11.927], [10.183, 8.895, 5.357], [5.028, 9.647, 12.427], [4.128, 3.324, 14.308], [4.804, 5.521, 12.764], [9.458, 4.582, 22.681], [9.639, 1.041, 18.602], [4.022, 4.645, 19.03], [0.856, 10.12, 16.876], [0.709, 0.447, 22.974], [5.958, 8.355, 24.071], [2.454, 3.109, 24.073], [5.958, 9.829, 22.682], [4.516, 3.013, 20.118], [7.922, 4.652, 18.93], [5.957, 1.857, 22.488], [2.219, 8.826, 19.189], [4.191, 0.565, 20.866], [4.206, 1.812, 24.446], [0.708, 1.817, 24.446], [5.639, 0.63, 18.613], [5.965, 1.587, 20.344], [9.458, 3.111, 24.074], [2.459, 9.832, 22.688], [9.276, 7.27, 20.396], [5.955, 3.107, 24.073], [9.802, 3.728, 19.678], [0.708, 7.065, 24.447], [9.461, 8.36, 24.075], [2.684, 1.956, 20.392], [2.458, 1.859, 22.488], [4.303, 8.435, 20.525], [4.207, 0.445, 22.973], [4.205, 5.694, 22.967], [4.128, 9.693, 18.776], [5.961, 7.105, 22.484], [4.15, 5.9, 20.82], [7.704, 1.812, 24.444], [9.263, 1.916, 20.328], [0.909, 3.484, 14.593], [0.732, 4.958, 18.926], [7.709, 7.062, 24.44], [0.707, 5.698, 22.97], [5.907, 7.193, 20.159], [0.704, 4.259, 24.5], [7.404, 2.915, 19.848], [0.733, 6.246, 20.752], [2.58, 0.854, 18.786], [4.206, 4.253, 24.494], [0.782, 10.278, 18.878], [7.744, 5.814, 20.83], [9.464, 1.861, 22.49], [2.458, 8.358, 24.073], [5.952, 5.456, 18.872], [2.55, 6.131, 18.722], [6.064, 4.957, 14.955], [7.734, 0.625, 20.862], [7.706, 4.255, 24.496], [3.875, 3.772, 17.317], [9.46, 9.832, 22.686], [7.551, 8.272, 20.237], [2.116, 3.746, 19.755], [5.957, 4.579, 22.681], [2.608, 7.283, 20.402], [3.327, 5.567, 15.072], [4.209, 7.06, 24.44], [2.456, 7.109, 22.486], [9.468, 7.111, 22.487], [0.726, 0.956, 20.746], [7.706, 5.694, 22.969], [8.044, 3.813, 17.22], [2.454, 4.581, 22.685], [7.707, 0.444, 22.973], [4.21, 9.502, 24.498], [7.706, 9.504, 24.499], [0.71, 9.507, 24.503], [2.487, 3.586, 15.696], [0.956, 5.001, 9.486], [0.951, 2.522, 12.379], [9.436, 6.127, 18.689], [10.079, 8.833, 19.504], [5.952, 2.028, 12.882], [8.52, 6.168, 13.356], [2.409, 1.544, 15.903], [0.162, 7.824, 13.93], [5.508, 8.258, 18.376], [7.54, 0.974, 15.0], [9.815, 2.261, 16.105], [1.412, 7.133, 15.945], [7.806, 9.636, 18.093], [5.966, 2.641, 16.476], [5.55, 7.758, 15.609]]}, "run_times": ["melt and quench of 2 cells with the learned potential PET-MAD, 64 runs (159 atoms): 1,761 to 6,635 s each on 4 vCPUs (AMD EPYC, Intel Xeon).", "r²SCAN relaxation, 123 runs (159 atoms): 126 to 4,817 s each on 16 vCPUs (AMD EPYC, Intel Xeon).", "HSE06 single point, 4 runs (159 atoms): 655 to 1,001 s each on 16 vCPUs (Intel Xeon)."]}